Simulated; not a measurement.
{"property": "adsorption energy", "adsorbate": "iPrOH", "adsorbate_name": "isopropanol", "adsorbate_formula": "C3H8O", "surface": "bare cubic TaN(100), distorted", "series": ["Adsorption of water and the alcohols, ROH, on bare cubic TaN(100), distorted, changing the group R", "Adsorption of iPrOH on the bare (100) faces of cubic nitrides and carbides, changing the compound"], "definition": "The energy of the slab with one adsorbate, less those of the relaxed clean slab and the free adsorbate, so that a negative one means binding. It has no zero-point, thermal or spin–orbit term.", "method": "Plane-wave PAW DFT, with a dipole correction and Gaussian smearing of 0.2 eV, extrapolated to none. r²SCAN+rVV10 relaxed the slabs at a cutoff of 570 eV with a Γ-centred 3×3 mesh. rev-vdW-DF2 and vdW-DF2 each relaxed the lowest structure and its references again, with no search of its own (so a looser form may be lower in it) and with the slab scaled to its own lattice, at 510 eV (570 for vdW-DF2). The free adsorbate is in a box, at Γ with 0.01 eV of smearing, relaxed from a conformer that the learned potential OrbMol chose. The DFT code's cutoffs are the middle of a smooth edge, and its single points have its search for lower electronic states. The slab's runs have no spin.", "slab": "The slab was cut from the bulk crystal, with 3 atomic layers. The lowest is held at the bulk's places. The best arrangements from annealing with the learned potential PET-MAD-S were at most 0.01 eV lower in DFT. Its cell has 48 Ta and 48 N, and one adsorbate on one side, which is 0.65 per nm².", "search": "The learned potential PET-MAD with D3 and another learned potential proposed poses from 240 starts and 48 further moves. DFT took a few steps in 10 trials, and went on to relax 4. The search was for the whole molecule, and didn't look for its reactions, whose products may lie much lower. Starts were put in contact, so a barrier may lie between the gas and a structure here.", "known_errors": "Against 5 measured energies of small molecules on RuO₂, IrO₂ and TiN, r²SCAN+rVV10 failed our check. It missed them by 0.47 eV on average (41% of their mean), mostly binding too strongly. The other methods' errors in the energies were 31% in rev-vdW-DF2, 17% in vdW-DF2 and 36% in RPBE. Against the RPA on its own structures, on Cu, Ru, Mo and TiN, r²SCAN+rVV10 bound molecules more strongly by 0.42 eV on average (44%, in 38 cases), and atoms and radicals by 0.45 eV (12%, in 17). rev-vdW-DF2 did so by 21% and 13%. In 70 random cases, two searches that were at least as thorough as this one differed by over 0.05 eV in five (by up to 1.2 eV, or about 50%), and in a sixth only one of them found a minimum with the molecule whole. So a lower structure is missed in a few per cent or more. In 25 cases, 1.3 to 2 times the area moved the energy by 0.02 eV on average (1%), and 0.19 at most. On ten metallic faces two more held layers moved CO's and O's energies by 0.06 eV on average (2%), and by 0.13 at most. ", "notes": ["Real cubic TaN has vacancies. This perfect, thin slab distorts, which lifts one top N in four and lowers the energy by about 0.17 eV for each top Ta. That pattern is this cell's, not a measured one, and an adsorbate can change it.", "The energies here count from a higher, metastable form."], "adsorption_energy_eV": {"r²SCAN+rVV10": -1.36, "rev-vdW-DF2": -1.17, "vdW-DF2": -1.11}, "agreement": "The 3 functionals agree on the sign. They span 0.25 eV, or 18% of r²SCAN+rVV10's value.", "log10_of_the_desorption_rate_per_s": {"about": "Only an estimate, which takes the binding energy for the barrier. Its prefactor of 1e16 per second is assumed, and could be off by two or three powers of ten. Each 0.1 eV of error in the energy is about another, and r²SCAN+rVV10 mostly binds too strongly, so the true rate is probably higher, and may lie outside the range. A reaction may come first.", "150 °C": {"r²SCAN+rVV10": 0, "range_over_the_functionals": [0, 3]}, "300 °C": {"r²SCAN+rVV10": 4, "range_over_the_functionals": [4, 6]}}, "in_r²SCAN+rVV10": {"geometry": {"about": "A bond here is a distance within 0.4 Å of the sum of two covalent radii, or 0.3 Å with H.", "binding": "Its O is bonded to 1 Ta of the surface.", "bonds_to_the_surface": {"adsorbate O (which had bonds to 1 C and 1 H) to surface Ta (which had 5 N among its neighbours)": {"ang": [2.22], "bond_index_ICOBI": [0.35]}}, "height_of_its_lowest_O_over_the_outermost_N_ang": 1.96, "its_most_changed_bonds_free_and_adsorbed_ang": {"C–O": [[1.432, 1.461]], "O–H": [[0.961, 0.976]], "C–C": [[1.519, 1.509], [1.513, 1.51]]}, "angles_free_and_adsorbed_deg": {"at its bonded O": [[108.0], [111.6]]}, "largest_move_in_the_slab_but_for_H_ang": {"N": 0.45}, "shortest_distance_to_its_periodic_images_ang": 8.16}, "parts_of_the_energy_eV": {"straining_the_slab": 0.09, "straining_the_adsorbate": 0.09, "joining_the_two_in_those_shapes": -1.54}, "rVV10's_term_within_the_whole_eV": -0.36, "bader_charges_e": {"net_on_the_adsorbate's_atoms": -0.02, "at_its_closest_bonds_before_and_after": {"adsorbate O (which had bonds to 1 C and 1 H)": [-1.11, -1.18], "surface Ta (which had 5 N among its neighbours)": [1.82, 1.9]}}, "dipole_of_the_free_adsorbate_debye": 1.6, "work_function_clean_and_covered_eV": [3.35, 2.81], "d_band_centre_of_the_clean_site_from_the_fermi_level_eV": {"Ta": 0.56}, "structure": {"about": "In Å, from the slab's nearest atom, with z along the outward normal.", "cell_ang": [[12.409, 0.0, 0.0], [0.0, 12.409, 0.0], [0.0, 0.0, 26.0]], "adsorbate": ["C 0.49 -2.68 3.34", "C 1.66 -2.72 2.38", "C 3.01 -2.75 3.04", "O 1.60 -1.55 1.51", "H 0.54 -1.80 3.98", "H -0.46 -2.68 2.79", "H 0.50 -3.56 3.98", "H 1.55 -3.59 1.72", "H 3.80 -2.74 2.29", "H 3.14 -1.88 3.69", "H 3.12 -3.65 3.64", "H 0.85 -0.97 1.73"], "nearest_atoms_of_the_slab": ["N 0.00 0.00 0.00", "Ta 1.48 -1.52 -0.71", "N -0.04 -3.14 -0.46", "Ta 1.44 -4.78 -0.77", "N 3.10 -3.14 -0.63", "N 3.17 -0.01 -0.64", "Ta -1.40 -1.45 -0.73", "N 6.20 -3.12 -0.07", "Ta 4.80 -1.64 -0.77", "Ta 1.44 1.42 -0.76", "N 0.04 -6.24 -0.06", "Ta 4.79 -4.60 -0.77", "N 3.15 -6.23 -0.62"]}}, "as_the_other_functionals_relaxed_it": {"rev-vdW-DF2": {"lattice_longer_by_percent": 0.4, "bond_from_its_O_to_Ta_ang": 2.23}, "vdW-DF2": {"lattice_longer_by_percent": 2.9, "bond_from_its_O_to_Ta_ang": 2.27, "clean_slab's_largest_move_from_r²SCAN+rVV10's_scaled_one_ang": 0.5, "note": "Relaxed again without the adsorbate, its slab ended 0.05 eV below its first form in this functional, and its energies count from that lower one."}}, "orbital_levels_from_the_vacuum_eV": {"about": "An empty level within 1.2 eV of the vacuum is left out.", "r²SCAN+rVV10": {"free_adsorbate": {"highest_filled": -6.49}}}, "runs_below": "They are those on the slab with its adsorbate, and any that ran out of memory. The references' had like inputs, and are left out with their warnings. The first steps were stopped after six on purpose, which the DFT code can call a failure.", "run_times": ["run in the DFT code that needed more memory, 15 runs: 126 to 560 s each on 8 vCPUs (AMD EPYC).", "relaxations with a learned potential, and not DFT (108 atoms): 31 s on one shared H100.", "search for poses with the learned potential PET-MAD-S 1.6.0 and D3 (108 atoms): 645 s on 16 vCPUs (Intel Xeon).", "r²SCAN+rVV10 first steps from several poses in the DFT code, 3 runs (108 atoms): 1,282 to 3,089 s each on 16 vCPUs (AMD EPYC).", "r²SCAN+rVV10 relaxation, 4 runs (108 atoms): 1,206 to 3,047 s each on 16 vCPUs (AMD EPYC, Intel Xeon).", "r²SCAN+rVV10 single point, 2 runs (108 atoms): 567 to 788 s each on 16 vCPUs (AMD EPYC).", "rev-vdW-DF2 relaxation (108 atoms): 815 s on 16 vCPUs (AMD EPYC).", "rev-vdW-DF2 single point (108 atoms): 173 s on 16 vCPUs (AMD EPYC).", "vdW-DF2 relaxation (108 atoms): 1,685 s on 16 vCPUs (AMD EPYC).", "vdW-DF2 single point (108 atoms): 252 s on 16 vCPUs (AMD EPYC)."]}